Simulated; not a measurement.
{"formula": "Sr3CaO4", "space_group": "Pm-3m", "property": "spin–orbit splittings at the band edges", "method": {"name": "r²SCAN with spin–orbit coupling", "program": "dft", "known_error": "In our tests on 11 semiconductors with no atom heavier than tellurium, r²SCAN's split-off energies were typically 5% under the measured ones (in Carrier and Wei, arXiv:cond-mat/0403409), while its gaps are usually too narrow, and its spin splittings have had only one test against measurement (Sakano et al., arXiv:1205.3005)."}, "notes": ["The bands, and so the gap, were made self-consistent with spin–orbit coupling, with no atom moved.", "The crystal has an inversion, which with time reversal keeps every level twofold, so no band's spins are split.", "The remaining notes are on the crystal's structure and ground state.", "The gap in r²SCAN is typically 20 to 30% too narrow, by our tests."], "caution": "The crystal's structure or ground state is in some doubt; see the notes after the results.", "values": {"r²SCAN_gap_without_the_coupling_eV": 3.82, "r²SCAN_gap_with_the_coupling_eV": 3.8, "valence_top_at": "Γ", "conduction_bottom_at": "Γ", "valence_spin_splitting_meV": 0, "valence_spin_splitting_coefficient_α_eV_Å": 0, "conduction_split_off_energy_eV": 0.004, "conduction_spin_splitting_meV": 0, "conduction_spin_splitting_coefficient_α_eV_Å": 0}, "structure": {"cell": {"a": 5.082}, "sites": [["Sr", "3c", 0, 0.5, 0.5], ["Ca", "1a", 0, 0, 0], ["O", "1b", 0.5, 0.5, 0.5], ["O", "3d", 0.5, 0, 0]], "relaxed_in": "r²SCAN", "starting_structure": "a calculated one from the Materials Project"}, "ground_state": {"method": "r²SCAN", "program": "dft", "energy_above_hull_meV_per_atom": 37, "magnetic_order": "none"}, "notes_on_the_results": {"notes": ["Without the coupling, the valence edge at Γ is a threefold level. With it, the second pair of levels there lies under 1 meV lower than the first, and the third 53 meV lower. The closest fit to one threefold level has a split-off energy of 53 meV. That doesn't count as a value, since without the coupling another level lies only 92 meV beyond it, and may be among those pairs.", "Without the coupling, the conduction edge at Γ is a threefold level. With it, the edge there is twofold, counting spins, and a fourfold level lies 3.9 meV higher, which is the split-off energy.", "The remaining notes are on the crystal's structure and ground state.", "Another structure of this formula, one from Alexandria in space group Cmmm, lies 11 meV per atom below the crystal."]}, "run_times": {"this_property": ["r²SCAN+SOC single point with band energies (8 atoms, 5×5×5 k-mesh, with a search for the band edges over many further k-points): 3 s on 16 vCPUs (AMD EPYC)."]}}